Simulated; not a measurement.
{"formula": "Sc3As2Te", "space_group": "P6_3/mmc", "property": "electron–phonon coupling and superconductivity", "method": {"name": "Harmonic phonons and their coupling to the electrons by linear response in r²SCAN, without spin–orbit coupling, and then the isotropic Eliashberg equations, with an assumed μ* of 0.13, the conventional value (arXiv:cond-mat/9604124), which we take at the phonons' root mean square energy", "program": "dft", "known_error": "In our tests on 39 superconductors it gave 0.3 to 5.5 times the measured transition temperature, and typically 1.3 times, on 20 its λ was typically 1.5 times the value inferred from experiment, and a few metals that hardly superconduct, or don't, got transitions of up to 12 K."}, "notes": ["The mesh of phonons stands for a supercell 12 Å wide. The electrons' smearing of 0.4 eV, with which the phonons were calculated, can hide a weak charge-density wave. For the sums over the Fermi surface, the phonons and their coupling were interpolated onto a much denser mesh.", "A transition temperature of zero means that none was found down to 0.1 K."], "caution": "Some of these results are doubtful; see the notes after them.", "structure": {"cell": {"a": 3.955, "c": 19.525}, "sites": [["Sc", "2a", 0, 0, 0], ["Sc", "4f", "1/3", "2/3", 0.1514], ["As", "4f", "1/3", "2/3", 0.5795], ["Te", "2b", 0, 0, 0.25]], "relaxed_in": "r²SCAN", "starting_structure": "a guess, made by putting other elements into another crystal's structure, and relaxing or resizing it with learned potentials"}, "values": {"electron_phonon_coupling_lambda": 0.13, "lambda_by_the_element_that_moves": {"Sc": 0.07, "As": 0.04, "Te": 0.02}, "three_lowest_branches_share_of_lambda_percent": 5, "most_strongly_coupled_share_of_the_zone_that_gives_half_of_lambda_percent": 41, "superconducting_temperature_K": 0.0, "superconducting_temperature_at_other_mu_star_K": {"0.10": 0, "0.16": 0}, "superconducting_temperature_anisotropic_K": 0.0, "sommerfeld_coefficient_with_phonon_enhancement_mJ_per_K2_per_mol_of_formula_units": 4.7, "states_of_both_spins_at_fermi_level_per_eV_per_atom": 0.29, "plasma_energy_eV": 2.9, "root_mean_square_fermi_speed_1e6_m_per_s": 0.49, "coupling_weighted_logarithmic_mean_phonon_energy_meV": 22, "coupling_weighted_root_mean_square_phonon_energy_meV": 25, "lambda_times_mean_square_phonon_energy_meV2": 81, "phonon_energy_below_which_half_of_lambda_lies_meV": 26, "highest_phonon_energy_meV": 34}, "ground_state": {"method": "r²SCAN", "program": "dft", "energy_above_hull_meV_per_atom": 0, "magnetic_order": "none"}, "notes_on_the_results": {"notes": ["With an eighth of the points on the mesh for the Fermi surface, λ comes out 2% lower. The full mesh's density of states is within 3% of the converged one. The phonons' own mesh wasn't refined. The phonons were calculated directly at none of the wavevectors that would double the primitive cell, so an instability there could be missed."]}, "run_times": {"this_property": ["r²SCAN single point, 2 runs (12 atoms): 10 s (72 k-points) and 22 s (507 k-points) on 4 vCPUs (AMD EPYC).", "r²SCAN relaxation (12 atoms, 200 k-points, 3 steps): 9 s on 16 vCPUs (AMD EPYC).", "r²SCAN DFPT electron–phonon coupling with its ground state, Boltzmann resistivity and Eliashberg equations (12 atoms, 243 k-points, 9-point q-mesh, 4,608-point fine k- and q-mesh): 25 min on 60 vCPUs (AMD EPYC).", "Together these used 25 vCPU-hours."]}}